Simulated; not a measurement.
{"reaction": "Hf(vinyl)4 → Hf(vinyl)3 + vinyl", "what": "Loss of vinyl from tetravinylhafnium as a radical, in the gas", "ligands": {"vinyl": "vinyl"}, "about": "Each species is calculated as one uncharged molecule in vacuum, in its lowest form found, whatever its form in a real solid, liquid or vapour. Molecules are chosen to fill series, and some have never been made.", "series": ["Loss of vinyl from M(vinyl)4 as a radical, in the gas", "Loss of X from HfX4 as a radical, in the gas", "Loss of vinyl from Hf(vinyl)Z3 as a radical, in the gas"], "method": {"program": "The DFT code, in Gaussian basis sets, with all electrons and scalar relativity (X2C).", "structures": "Shapes, conformers and spins were searched with the learned potential OrbMol-v2. The lowest few of each spin were then relaxed in PBE0-D3(BJ), which also gave the harmonic vibrations. That used x2c-TZVPPall on C and H, and the energies' basis on other atoms.", "energies": "Single points on those structures, each with a search for lower electronic states, in x2c-TZVPPall (quadruple zeta from K on) with added diffuse functions, and with no counterpoise correction. Open shells are unrestricted, and so is a singlet where that lowers it. Each species has the spin that is lowest in ωB97M-V, which is the main method. ωB97M(2) is a double hybrid. Its second-order term can fail badly for a partly filled d shell, above all in the first row.", "CCSD(T)": "On restricted Hartree–Fock orbitals, in x2c-TZVPPall, plus MP2's change on going to x2c-QZVPPall with added diffuse functions. Hf to Hg instead have cc-pwCVTZ-PP and cc-pwCVQZ-PP, with core potentials. The valence is correlated, with any shells just under it, and the rest is frozen. It isn't extrapolated to a complete basis.", "thermal_terms": "An ideal gas at 1 bar, of rigid rotors with PBE0-D3(BJ)'s unscaled harmonic vibrations. The entropy of modes under about 100 cm⁻¹ is damped by Grimme's formula. Only one conformer counts, so entropies and free energies of floppy molecules are rough. All the methods share these terms, and the spin–orbit shift.", "charges_and_bond_orders": "Intrinsic charges and spin populations come from the DFT code's own form of intrinsic atomic orbitals, and bond orders are Wiberg–Mayer indices in similar orbitals.", "spin_orbit_coupling": "Its shift is that of self-consistent two-component PBE0, in a triple-zeta basis with spin–orbit core potentials on heavy atoms. A light degenerate radical has its first-order lowering instead, and a free F, Cl or Br atom has its hydride's shift plus that lowering (an atom's from the DFT code's built-in PBE atom)."}, "check_against_measurements": "This reaction counts as unchecked, as the check had too few cases like it. On 30 measured transition metals' bond enthalpies (nearly all to F, Cl or methyl, and none of them to Zr or Hf), ωB97M-V is off by a mean of 18 kJ/mol (4.8%), and passes the marks that were set beforehand.", "check_of_the_search": "Of 139 random reactions that were searched again, with 2.5 times the effort and other random starts, 0 of 263 species and 2 of 32 saddles came out over 4 kJ/mol lower. The largest fall in a barrier was 41 kJ/mol (13%). The reaction enthalpies moved by a mean of 0.1 kJ/mol (0.04%). That leaves out 1 whose repeat hadn't ended.", "products_less_reactants": {"enthalpy_at_298_K_kJ_per_mol": {"ωB97M-V": 352.9, "PBE0-D3(BJ)": 335.8, "r²SCAN-D4": 325.4, "ωB97M(2)": 351.0, "CCSD(T)": 347.8}, "agreement": "The 5 values agree on its sign. They span 28 kJ/mol, or 8% of ωB97M-V's.", "its_parts_kJ_per_mol": {"ωB97M-V electronic energy": 364.0, "spin–orbit shift": 0.6, "PBE0-D3(BJ) zero-point energy": -10.0, "heating to 298 K": -1.7}, "PBE0-D3(BJ)_entropy_at_298_K_J_per_mol_K": 160, "ωB97M-V_Gibbs_energy_at_1_bar_kJ_per_mol": {"298 K": 305, "500 K": 269, "700 K": 232}, "D3(BJ)_dispersion's_part_of_PBE0's_value_kJ_per_mol": 12.8}, "the_broken_bond_in_PBE0-D3(BJ)": {"ligand": "vinyl", "distances_Å": {"Hf–C": 2.177}, "bond_order": 0.85, "relaxed_force_constant_N_per_m": 182, "ligand's_intrinsic_charge_e": -0.32, "ligand's_Bader_charge_e": -0.57, "electronic_energy_to_part_the_unrelaxed_fragments_kJ_per_mol": 402, "their_relaxation_afterwards_kJ_per_mol": {"the rest": -33, "the ligand": -21}}, "ceilings_on_the_rate": {"method": "A rough ceiling, as no path was searched: the equilibrium constant, times the rate at which the two products would rejoin if every collision of hard spheres 5 Å across did so, and at most kT/h. A barrier to rejoining, a change of spin or the need to line up makes the real rate lower, perhaps by powers of ten. It's the forward rate alone, in the high-pressure limit, so a small molecule at a reactor's pressure can be far slower, and a surface far faster. The rates aren't checked against measurements, and an error of 10 kJ/mol changes one 8-fold at 300 °C. The methods share their entropies, whose error can be tenfold too, and isn't in the spread.", "200 °C": {"log10_of_the_rate_per_s": {"ωB97M-V": -20.3, "PBE0-D3(BJ)": -18.4, "r²SCAN-D4": -17.3, "ωB97M(2)": -20.1, "CCSD(T)": -19.7}, "spread_across_methods_in_powers_of_ten": 3.0, "in_ωB97M-V": {"set_by": "the products' parting", "ΔH_kJ_per_mol": 351, "log10_of_the_prefactor_of_exp(−ΔH/RT)_per_s": 18.5}}, "300 °C": {"log10_of_the_rate_per_s": {"ωB97M-V": -13.4, "PBE0-D3(BJ)": -11.9, "r²SCAN-D4": -10.9, "ωB97M(2)": -13.2, "CCSD(T)": -12.9}, "spread_across_methods_in_powers_of_ten": 2.5, "in_ωB97M-V": {"set_by": "the products' parting", "ΔH_kJ_per_mol": 350, "log10_of_the_prefactor_of_exp(−ΔH/RT)_per_s": 18.5}}, "400 °C": {"log10_of_the_rate_per_s": {"ωB97M-V": -8.5, "PBE0-D3(BJ)": -7.2, "r²SCAN-D4": -6.4, "ωB97M(2)": -8.4, "CCSD(T)": -8.2}, "spread_across_methods_in_powers_of_ten": 2.1, "in_ωB97M-V": {"set_by": "the products' parting", "ΔH_kJ_per_mol": 349, "log10_of_the_prefactor_of_exp(−ΔH/RT)_per_s": 18.5}}}, "species": [{"species": "Hf(vinyl)4", "name": "tetravinylhafnium", "formula": "C8H12Hf", "spin": "singlet", "starts_relaxed": {"by the learned potential": 48, "by DFT, until clearly higher": 3}, "in_PBE0-D3(BJ)": {"bonds_to_the_centre": [{"ligand": "vinyl", "count": 4, "distances_Å": {"Hf–C": 2.177}, "bond_order": 0.85, "relaxed_force_constant_N_per_m": 182, "ligand's_intrinsic_charge_e": -0.32}], "angles_degrees": {"C–Hf–C": [108, 110]}, "centre's_charge_e": {"intrinsic": 1.29, "Bader": 2.29}, "dipole_moment_D": 0.0, "highest_filled_level_eV": -7.44, "orbital_gap_eV": 6.38, "zero_point_energy_kJ_per_mol": 426.4, "entropy_at_298_K_J_per_mol_K": 500, "strongest_harmonic_infrared_bands_[cm⁻¹,km/mol]": [[539, 209], [976, 131], [1050, 65], [1436, 67], [3122, 112]], "atoms_Å": "Hf 0.000 0.000 0.000; C 0.471 2.020 -1.850; C -0.215 2.049 -0.704; H 1.027 1.127 -2.167; H 0.550 2.845 -2.558; H -0.742 2.963 -0.442; C -0.301 -2.575 -0.998; C -0.648 -1.402 -1.535; H 0.112 -2.645 0.017; H -0.392 -3.543 -1.489; H -1.056 -1.396 -2.542; C -2.441 0.052 1.325; C -1.238 -0.334 1.760; H -2.610 0.348 0.281; H -3.342 0.107 1.935; H -1.133 -0.620 2.803; C 2.269 0.506 1.520; C 2.100 -0.314 0.479; H 3.181 0.595 2.110; H 1.469 1.175 1.863; H 2.931 -0.950 0.182"}}, {"species": "Hf(vinyl)3", "name": "trivinylhafnium", "formula": "C6H9Hf", "spin": "doublet", "⟨S²⟩_in_ωB97M-V": 0.752, "starts_relaxed": {"by the learned potential": 48, "by DFT, until clearly higher": 3}, "in_PBE0-D3(BJ)": {"bonds_to_the_centre": [{"ligand": "vinyl", "count": 3, "distances_Å": {"Hf–C": 2.153}, "bond_order": 0.86, "relaxed_force_constant_N_per_m": 222, "ligand's_intrinsic_charge_e": -0.32}], "angles_degrees": {"C–Hf–C": [118, 119, 122]}, "centre's_charge_e": {"intrinsic": 0.92, "Bader": 1.86}, "centre's_intrinsic_spin_population": 0.92, "dipole_moment_D": 0.53, "highest_filled_level_eV": -4.33, "orbital_gap_eV": 2.82, "zero_point_energy_kJ_per_mol": 320.1, "entropy_at_298_K_J_per_mol_K": 427, "strongest_harmonic_infrared_bands_[cm⁻¹,km/mol]": [[560, 68], [929, 39], [942, 40], [1225, 37], [3134, 48]], "atoms_Å": "Hf 0.000 0.000 0.000; C -1.263 1.349 1.748; C -0.297 0.480 2.078; H -1.951 1.854 2.424; H -1.437 1.649 0.695; H -0.143 0.216 3.118; C 1.314 1.113 -1.775; C 0.134 1.625 -1.412; H 1.645 0.100 -1.438; H 2.072 1.554 -2.419; H -0.160 2.608 -1.763; C -0.585 -2.423 0.098; C 0.525 -2.020 -0.533; H -1.037 -3.413 0.089; H -1.176 -1.743 0.751; H 1.069 -2.730 -1.147"}}, {"species": "vinyl", "name": "vinyl radical", "formula": "C2H3", "smiles": "[CH]=C", "spin": "doublet", "⟨S²⟩_in_ωB97M-V": 0.762}], "run_times": ["search over shapes, conformers and spins, with the learned potential OrbMol-v2, 3 runs (5 to 21 atoms): 14 to 386 s each on 4 vCPUs (AMD EPYC).", "PBE0-D3(BJ) relaxations and vibrations, in the DFT code, 2 runs (16 to 21 atoms): 585 to 1,117 s each on 8 vCPUs (AMD EPYC).", "single points in four functionals, with PBE0's charges and bond orders, in the DFT code, 2 runs (16 to 21 atoms): 208 to 282 s each on 8 vCPUs (AMD EPYC).", "PBE0-D3(BJ) relaxations and vibrations, in the DFT code (5 atoms): 19 s on 4 vCPUs (AMD EPYC).", "single points in four functionals, with PBE0's charges and bond orders, in the DFT code (5 atoms): 16 s on 4 vCPUs (AMD EPYC).", "PBE0 single points without and with spin–orbit coupling, in the DFT code, 2 runs (16 to 21 atoms): 18 to 95 s each on 8 vCPUs (AMD EPYC).", "CCSD(T) in a triple-zeta basis, and MP2 in a quadruple-zeta one, in the DFT code, 2 runs (16 to 21 atoms): 555 to 964 s each on 32 vCPUs (AMD EPYC, Intel Xeon).", "CCSD(T) in a triple-zeta basis, and MP2 in a quadruple-zeta one, in the DFT code, in which at least one calculation stopped for want of memory (16 atoms): 116 s on 16 vCPUs (AMD EPYC).", "PBE0 single points without and with spin–orbit coupling, in the DFT code (5 atoms): 5 s on 4 vCPUs (AMD EPYC).", "CCSD(T) in a triple-zeta basis, and MP2 in a quadruple-zeta one, in the DFT code (5 atoms): 8 s on 4 vCPUs (AMD EPYC).", "PBE0-D3(BJ) single points of the two unrelaxed fragments, in the DFT code (16 atoms): 24 s on 8 vCPUs (AMD EPYC)."]}